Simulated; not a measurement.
{"formula": "Nb6VRu5", "space_group": "Cmmm", "property": "electric field gradients and quadrupole couplings", "method": {"name": "r²SCAN", "program": "dft", "known_error": "In our tests on 74 crystals, 83 quadrupole couplings of various elements lay typically 10% from the measured ones, and within 25% four times in five, though small ones can be far off."}, "notes": ["The gradients are for atoms at rest. Vzz is the tensor's principal value of largest size. A coupling is the size of eQVzz/h, for the isotope's tabulated quadrupole moment Q (Stone, IAEA, INDC(NDS)-0833, 2021). A site's number counts its element's sites in the structure's order."], "caution": "Some of these results are doubtful; see the notes after them.", "structure": {"cell": {"a": 4.443, "b": 13.381, "c": 6.327}, "sites": [["Nb", "4k", 0, 0, 0.2447], ["Nb", "8n", 0, 0.3377, 0.246], ["V", "2b", 0.5, 0, 0], ["Ru", "2c", 0.5, 0, 0.5], ["Ru", "4i", 0, 0.1694, 0], ["Ru", "4j", 0, 0.1698, 0.5]], "relaxed_in": "r²SCAN", "starting_structure": "a calculated one from the Alexandria database"}, "values": {"sites": {"Nb1": {"Vzz_1e21_V_per_m2": -1.41, "asymmetry": 0.62, "Vzz_axis": "along a", "isotope": "93Nb", "quadrupole_coupling_size_MHz": 10.9, "highest_NQR_line_MHz": 1.76}, "Nb2": {"Vzz_1e21_V_per_m2": -0.92, "asymmetry": 0.06, "Vzz_axis": "at 86° to its shortest bond (to V)", "isotope": "93Nb", "quadrupole_coupling_size_MHz": 7.13, "highest_NQR_line_MHz": 1.19}, "V": {"Vzz_1e21_V_per_m2": -0.84, "asymmetry": 0.23, "isotope": "51V", "quadrupole_coupling_size_MHz": 1.05, "highest_NQR_line_MHz": 0.224}, "Ru1": {"Vzz_1e21_V_per_m2": -7.42, "asymmetry": 0.11, "isotope": "101Ru", "quadrupole_coupling_size_MHz": 82.6, "highest_NQR_line_MHz": 24.7}, "Ru2": {"Vzz_1e21_V_per_m2": 3.71, "asymmetry": 0.19, "isotope": "101Ru", "quadrupole_coupling_size_MHz": 41.3, "highest_NQR_line_MHz": 12.3}, "Ru3": {"Vzz_1e21_V_per_m2": 1.14, "asymmetry": 0.31, "isotope": "101Ru", "quadrupole_coupling_size_MHz": 12.7, "highest_NQR_line_MHz": 3.74}}}, "ground_state": {"method": "r²SCAN", "program": "dft", "energy_above_hull_meV_per_atom": 34, "magnetic_order": "none"}, "notes_on_the_results": {"notes": ["By Löwdin's projections, Nb1's d orbitals hold 4.21 electrons, and dxy + dx²−y² − (dxz + dyz)/2 − dz² is −0.11, with z along the axis of Vzz; Nb2's d orbitals hold 4.16 electrons, and dxy + dx²−y² − (dxz + dyz)/2 − dz² is +0.03, with z along the axis of Vzz. These counts move charge from anions to cations, so they compare only between sites with like neighbours, and to about 0.03 electron. A positive imbalance makes Vzz more positive, but uneven p orbitals, which aren't counted, often outweigh it.", "At V, Ru1, Ru2 and Ru3, a coarser mesh of k-points may change the gradient by up to a quarter, or by 0.04 × 10²¹ V/m² where it is small."]}, "run_times": {"this_property": ["r²SCAN single point with electric field gradients, 2 runs (12 atoms): 11 s (480 k-points) and 14 s (1,050 k-points) on 16 vCPUs.", "r²SCAN single point (12 atoms, 480 k-points): 16 s on 16 vCPUs (AMD EPYC).", "Together these used 11 vCPU-minutes."]}}